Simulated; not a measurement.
{"formula": "AgScSn2Te4", "space_group": "P2/m", "property": "relaxed structure and formation energy", "method": {"name": "r²SCAN+rVV10", "program": "our DFT code"}, "notes": ["A learned potential took the relaxation's first steps, and DFT finished it. No distortion of lower symmetry was looked for, except any that an order of spins or orbitals brings, so the crystal may be unstable against one.", "The values with spin–orbit coupling rest on a further run, with no atom moved. All the others leave it out. In our tests on six compounds, our DFT code and VASP differed by 0.01 eV per atom on average in the coupling's effect on the formation energy.", "The hull is built from a list of measured and predicted phases of these elements, in the same method. Most of those were relaxed by a learned potential and then loosely by DFT, which in a few left the potential's cell as it was.", "In our tests the cohesive energies of 22 transition metals missed by 0.4 eV per atom on average, and a compound carries its elements' errors in proportion.", "A label such as Sn1 counts that element's sites, in the structure's order.", "The formation energy is relative to fcc Ag, hcp Sc (ferromagnetic in r²SCAN+rVV10, unlike the real metal; the moments lower that metal by about 40 meV per Sc atom), grey Sn and trigonal Te.", "Our list of phases has no other structure of this formula, so none was compared.", "r²SCAN+rVV10 puts Cu's and Ag's filled d levels too high, so such a compound's gap is typically 0.6 to 1.1 eV too narrow, and can close."], "caution": "Some of these results are doubtful; see the notes after them.", "values": {"formation_energy_eV_per_atom": -0.536, "energy_above_hull_meV_per_atom": 73, "cohesive_energy_eV_per_atom": 3.58, "band_gap_eV": 0.0, "states_at_fermi_level_per_eV_per_atom": 0.016, "unenhanced_sommerfeld_coefficient_mJ_per_K2_per_mol_of_atoms": 0.04, "density_g_per_cm3": 6.47, "volume_Å3_per_atom": 28.91, "magnetic_order": "none", "formation_energy_with_spin_orbit_eV_per_atom": -0.524, "band_gap_with_spin_orbit_eV": 0.0, "states_at_fermi_level_with_spin_orbit_per_eV_per_atom": 0.02, "dimensions_of_bonding": 3, "is_polar": false, "nearest_neighbours_Å": {"Sc–Te": 2.96, "Ag–Te": 2.99, "Sn–Te": 3.1}, "neighbours": {"Ag": "6 Te (4 at 2.99 and 2 at 3.07 Å) [AgTe₆ octahedron, angles 86 to 94°]", "Sc": "6 Te (2 at 2.96 and 4 at 2.97 Å) [ScTe₆ octahedron, angles 87 to 93°]", "Sn1": "6 Te (4 at 3.16 and 2 at 3.21 Å) [SnTe₆ octahedron, angles 86 to 94°]", "Sn2": "6 Te (2 at 3.10 and 4 at 3.14 Å) [SnTe₆ octahedron, angles 86 to 94°]", "Te1": "2 Sc at 2.97 Å, 1 Ag at 3.07 Å and 3 Sn (1 at 3.10 and 2 at 3.16 Å)", "Te2": "1 Sc at 2.96 Å, 2 Ag at 2.99 Å and 3 Sn (2 at 3.14 and 1 at 3.21 Å)"}, "lowest_mixture_of_other_formulas": [{"formula": "SnTe", "space_group": "Fm-3m", "share_of_atoms": 0.375, "formation_energy_eV_per_atom": -0.283, "structure_is_from": "the Materials Project"}, {"formula": "Sc2Te3", "space_group": "Fddd", "share_of_atoms": 0.312, "formation_energy_eV_per_atom": -1.442, "structure_is_from": "the Materials Project"}, {"formula": "AgSnTe2", "space_group": "R-3m", "share_of_atoms": 0.25, "formation_energy_eV_per_atom": -0.208, "structure_is_by_analogy": true}, {"formula": "Ag", "share_of_atoms": 0.062}], "energy_above_that_mixture_meV_per_atom": 73}, "structure": {"cell": {"a": 7.506, "b": 4.313, "c": 7.585, "beta": 109.62}, "sites": [["Ag", "1a", 0, 0, 0], ["Sc", "1e", 0.5, 0.5, 0], ["Sn", "1f", 0, 0.5, 0.5], ["Sn", "1g", 0.5, 0, 0.5], ["Te", "2m", 0.2639, 0, 0.7667], ["Te", "2n", 0.2483, 0.5, 0.2286]], "relaxed_in": "r²SCAN+rVV10", "before_relaxation": {"source": "a calculated one from the Alexandria database", "space_group": "P2/m", "cell": {"a": 7.592, "b": 4.353, "c": 7.64, "beta": 109.77}, "sites": [["Ag", "1a", 0, 0, 0], ["Sc", "1e", 0.5, 0.5, 0], ["Sn", "1f", 0, 0.5, 0.5], ["Sn", "1g", 0.5, 0, 0.5], ["Te", "2m", 0.265, 0, 0.7675], ["Te", "2n", 0.2481, 0.5, 0.2265]]}}, "notes_on_the_results": {"notes": ["The states at the Fermi level are averaged over about 0.1 eV. The mesh of k-points doesn't resolve so few, so they and the Sommerfeld coefficient are only rough.", "Through its 6 Te, Ag shares edges with 2 Ag, 4 Sc and 6 Sn, and corners with 6 Sn. Through its 6 Te, Sc shares edges with 4 Ag, 2 Sc and 6 Sn, and corners with 6 Sn. Through its 6 Te, Sn1 shares edges with 4 Ag, 2 Sc and 6 Sn, and corners with 6 Sc. Through its 6 Te, Sn2 shares edges with 2 Ag, 4 Sc and 6 Sn, and corners with 6 Ag.", "No lower state came from starting with parallel spins.", "It has no gap, as the valence and conduction bands overlap, by at least 0.15 eV.", "With spin–orbit coupling it has no gap, as the valence and conduction bands overlap by at least 0.21 eV. Without it there is none, as they overlap by at least 0.15 eV. The two overlaps come from different k-points, so a change in them needn't all be the coupling's."], "on_the_method": {"known_error": "On compounds with a large volume per atom in our tests, it missed measured formation enthalpies by 0.06 eV per atom and volumes by 1.7% on average. Its competing phases and elements may have used any of our builds. Put on one zero, their energies agreed within 0.13 meV per atom in nine of ten, but about one magnetic run in fifty ended in another state."}}, "run_times": {"relaxation_and_ground_state": ["The learned potential PET-MAD, first guess at the structure, which DFT may not use (8 atoms): 8 s on 4 vCPUs (AMD EPYC).", "Our DFT code, r²SCAN+rVV10 single point, 2 runs (8 atoms): 12 s (128 k-points, light settings) and 13 s (48 k-points, spin-polarised) on 4 vCPUs (Intel Xeon).", "Our DFT code, r²SCAN+rVV10 single point, 4 runs (8 atoms): from 6 s (128 k-points, spin-polarised, light settings) to 14 s (256 k-points) on 16 vCPUs, summing to 34 s.", "Our DFT code, r²SCAN+rVV10 relaxation (8 atoms, 168 k-points, 5 steps): 8 s on 16 vCPUs (AMD EPYC).", "Our DFT code, r²SCAN+rVV10 single point with band energies (8 atoms, 96 k-points, bands at 145 k-points): 12 s on 16 vCPUs (Intel Xeon).", "Our DFT code, r²SCAN+rVV10 single point with band energies (8 atoms, 96 k-points, bands at 10 k-points): 15 s on 4 vCPUs (Intel Xeon).", "Our DFT code, r²SCAN+rVV10 single point with density of states (8 atoms, 80 k-points, 640-point k-mesh for the density of states): 10 s on 16 vCPUs (Intel Xeon).", "Our DFT code, r²SCAN+rVV10+SOC single point with density of states (8 atoms, 80 k-points, 640-point k-mesh for the density of states): 35 s on 16 vCPUs (Intel Xeon).", "Our DFT code, r²SCAN+rVV10+SOC single point with band energies (8 atoms, 80 k-points, bands at 11 k-points): 11 s on 16 vCPUs (Intel Xeon).", "Together these used 33 vCPU-minutes."]}}